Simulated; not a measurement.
{"formula": "Sn6As2Te3S", "space_group": "C2/m", "property": "relaxed structure and formation energy", "method": {"name": "r²SCAN+rVV10", "program": "dft"}, "notes": ["A learned potential took the relaxation's first steps, and DFT finished it. No distortion of lower symmetry was looked for, except any that an order of spins or orbitals brings, so the crystal may be unstable against one.", "The values with spin–orbit coupling rest on a further run, with no atom moved. All the others leave it out.", "The hull is built from a list of measured and predicted phases of these elements, in the same method. Most of those were relaxed by a learned potential and then loosely by DFT, which in a few left the potential's cell as it was.", "The states at the Fermi level are averaged over about 0.1 eV.", "A label such as Sn1 counts that element's sites, in the structure's order.", "Our list of phases has no other structure of this formula, so none was compared."], "values": {"formation_energy_eV_per_atom": -0.205, "energy_above_hull_meV_per_atom": 55, "cohesive_energy_eV_per_atom": 3.33, "band_gap_eV": 0.0, "states_at_fermi_level_per_eV_per_atom": 0.42, "unenhanced_sommerfeld_coefficient_mJ_per_K2_per_mol_of_atoms": 0.98, "density_g_per_cm3": 6.48, "volume_Å3_per_atom": 27.27, "magnetic_order": "none", "formation_energy_with_spin_orbit_eV_per_atom": -0.196, "band_gap_with_spin_orbit_eV": 0.0, "states_at_fermi_level_with_spin_orbit_per_eV_per_atom": 0.42, "dimensions_of_bonding": 3, "is_polar": false, "nearest_neighbours_Å": {"Sn–As": 2.88, "Sn–S": 2.9, "Sn–Te": 3.08}, "neighbours": {"Sn1": "2 As at 2.90 Å, 1 S at 2.97 Å and 3 Te (1 at 3.08 and 2 at 3.12 Å) [SnAs₂STe₃ octahedron, angles 85 to 93°]", "Sn2": "3 As (2 at 2.88 and 1 at 2.93 Å) and 3 Te (2 at 3.13 and 1 at 3.15 Å) [SnAs₃Te₃ octahedron, angles 85 to 95°]", "Sn3": "1 As at 2.89 Å, 2 S at 2.90 Å and 3 Te (2 at 3.11 and 1 at 3.18 Å) [SnAsS₂Te₃ octahedron, angles 85 to 94°]", "As": "6 Sn at 2.88 to 2.93 Å", "Te1 and Te2": "6 Sn at 3.08 to 3.18 Å", "S": "6 Sn (4 at 2.90 and 2 at 2.97 Å)"}, "shortest_distances_of_other_pairs_Å": {"Sn–Sn": 3.94}, "lowest_mixture_of_other_formulas": [{"formula": "SnTe", "space_group": "Fm-3m", "share_of_atoms": 0.5, "formation_energy_eV_per_atom": -0.283, "structure_is_from": "the Materials Project"}, {"formula": "SnAs", "space_group": "I4mm", "share_of_atoms": 0.333, "formation_energy_eV_per_atom": -0.094, "structure_is_by_analogy": true}, {"formula": "SnS", "space_group": "Pnma", "share_of_atoms": 0.167, "formation_energy_eV_per_atom": -0.522, "structure_is_from": "the Materials Project"}], "energy_above_that_mixture_meV_per_atom": 55}, "structure": {"cell": {"a": 18.697, "b": 4.213, "c": 8.554, "beta": 103.74}, "sites": [["Sn", "4i", 0.1632, 0, 0.5999], ["Sn", "4i", 0.1731, 0, 0.0662], ["Sn", "4i", 0.4931, 0, 0.2642], ["As", "4i", 0.3342, 0, 0.1663], ["Te", "2a", 0, 0, 0], ["Te", "4i", 0.3323, 0, 0.6659], ["S", "2c", 0, 0, 0.5]], "relaxed_in": "r²SCAN+rVV10", "before_relaxation": {"source": "a calculated one from the Alexandria database", "space_group": "C2/m", "cell": {"a": 18.944, "b": 4.274, "c": 8.626, "beta": 103.83}, "sites": [["Sn", "4i", 0.1627, 0, 0.5987], ["Sn", "4i", 0.1733, 0, 0.0656], ["Sn", "4i", 0.4932, 0, 0.2642], ["As", "4i", 0.3339, 0, 0.1659], ["Te", "2a", 0, 0, 0], ["Te", "4i", 0.3326, 0, 0.6663], ["S", "2c", 0, 0, 0.5]]}}, "notes_on_the_results": {"notes": ["Through its 2 As, 3 Te and 1 S, Sn1 shares edges with 12 Sn, and corners with 6 Sn (Sn–As/S/Te–Sn 178 to 180°). Through its 3 As and 3 Te, Sn2 shares edges with 12 Sn, and corners with 6 Sn (Sn–As/Te–Sn 178 to 180°). Through its 1 As, 3 Te and 2 S, Sn3 shares edges with 12 Sn, and corners with 6 Sn (Sn–S/As/Te–Sn 180°).", "The formation energy is relative to grey Sn, grey As, trigonal Te and orthorhombic S₈.", "No lower state came from starting with parallel or opposed spins."], "on_the_method": {"known_error": "On compounds with a large volume per atom in our tests, it missed measured formation enthalpies by 0.06 eV per atom and volumes by 1.7% on average. Its competing phases and elements may have used any of our builds. Put on one zero, their energies agreed within 0.13 meV per atom in nine of ten, but about one magnetic run in fifty ended in another state."}}, "run_times": {"relaxation_and_ground_state": ["The learned potential PET-MAD, first guess at the structure, which DFT may not use (12 atoms): 8 s on 4 vCPUs (AMD EPYC).", "r²SCAN+rVV10 single point (12 atoms, 36 k-points, spin-polarised): 27 s on 4 vCPUs (AMD EPYC).", "r²SCAN+rVV10 single point, 11 runs (light settings): from 4 s (12 atoms, 108 k-points) to 32 s (24 atoms, 60 k-points, spin-polarised) on 16 vCPUs (AMD EPYC), summing to 2.2 min.", "r²SCAN+rVV10 relaxation, 2 runs (12 atoms, 7 steps): 16 s (135 k-points) and 31 s (288 k-points) on 16 vCPUs (AMD EPYC).", "r²SCAN+rVV10 single point with band energies (12 atoms, 160 k-points, bands at 225 k-points): 29 s on 16 vCPUs (Intel Xeon).", "r²SCAN+rVV10 single point with density of states (12 atoms, 80 k-points, 640-point k-mesh for the density of states): 20 s on 16 vCPUs (AMD EPYC).", "r²SCAN+rVV10+SOC single point with density of states (12 atoms, 80 k-points, 640-point k-mesh for the density of states): 58 s on 16 vCPUs (AMD EPYC).", "Together these used 79 vCPU-minutes."]}}